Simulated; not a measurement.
{"formula": "RbMnP2O7", "space_group": "P2_1/c", "property": "effective masses", "method": {"name": "r²SCAN+U without spin–orbit coupling or phonons, as the bare bands' conductivity masses, averaged over each edge's carriers at 300 K", "program": "The DFT code and BoltzTraP2 26.3.1"}, "notes": ["A carrier's mass is the harmonic mean over directions.", "The distance to the next band is the least at one k-point, among the states within 0.1 eV of the edge.", "The moments are held in their order, which a real crystal may have lost at 300 K. Another order, even of nearly the same energy, can halve or double a heavy mass.", "Values are capped at 50 mₑ. A heavier mass is only rough, and the interpolation's noise can make it far too light.", "These masses can depend strongly on the U, and with the same U two codes differed by a quarter in one of our tests. Real carriers in such a crystal may hop as small polarons, which are left out.", "Coordinates of k are in the reciprocal axes of the conventional cell.", "The remaining notes are on the crystal's structure and ground state.", "In our tests on oxides, the gap in r²SCAN with a U missed measured ones by 0.5 eV on average, and was about as often too wide as too narrow.", "r²SCAN+U can choose the wrong magnetic order, or give one to a crystal that really has none."], "caution": "Some of these results are doubtful; see the notes after them.", "values": {"electron_mass_mₑ": 1.6, "electron_masses_by_direction_mₑ": {"along b": 0.78, "along a": 1.7, "normal to the ab plane": "over 50"}, "electron_density_of_states_mass_mₑ": 3.1, "effective_density_of_conduction_states_at_300_K_per_cm3": 1.4e+20, "conduction_bottom_at": "zone-boundary point k = (0, 0, 0.5)", "distance_to_the_next_conduction_band_of_its_spin_eV": 0.66, "hole_mass_mₑ": 7.3, "hole_masses_by_direction_mₑ": {"along b": 3.4, "along a": 10, "normal to the ab plane": 49}, "hole_density_of_states_mass_mₑ": 6.6, "effective_density_of_valence_states_at_300_K_per_cm3": 4.3e+20, "valence_top_at": "Γ", "distance_to_the_next_valence_band_of_its_spin_eV": 0.0}, "structure": {"cell": {"a": 7.395, "b": 9.727, "c": 8.714, "beta": 105.44}, "sites": [["Rb", "4e", 0.1815, 0.1874, 0.0436], ["Mn", "4e", 0.2363, 0.6008, 0.2567], ["P", "4e", 0.131, 0.5952, 0.8312], ["P", "4e", 0.4341, 0.6311, 0.69], ["O", "4e", 0.0121, 0.5029, 0.2732], ["O", "4e", 0.0868, 0.7381, 0.7544], ["O", "4e", 0.1441, 0.5922, 0.0038], ["O", "4e", 0.3259, 0.6038, 0.5218], ["O", "4e", 0.3298, 0.5497, 0.805], ["O", "4e", 0.3653, 0.0758, 0.7625], ["O", "4e", 0.4447, 0.7173, 0.2439]], "relaxed_in": "r²SCAN+U (U = 1.7 eV on Mn)", "starting_structure": "a calculated one from the Materials Project"}, "ground_state": {"method": "r²SCAN+U", "program": "dft", "energy_above_hull_meV_per_atom": 0, "magnetic_order": "antiferromagnetic"}, "notes_on_the_results": {"notes": ["The conduction band comes within 0.02 eV of its bottom at Γ too.", "Electrons, whose edge lies at the zone-boundary point k = (0, 0, 0.5): 0.78 mₑ along b, 1.67 along a and over 3000 normal to the ab plane, with a harmonic mean of 1.60. Their band comes within 0.02 eV of that edge at Γ, where the gap counts as direct. Their density-of-states mass, with all bands and valleys, is 3.12 mₑ. At the edge's own wavevector, the next band of its spin lies 0.86 eV higher. Among the states within 0.1 eV of the edge, that vertical distance falls to about 0.66 eV.", "The gap of these bands, 1.52 eV, is well under HSE06's, 3.13, but HSE06 can overstate the gaps of such compounds, so either may be the nearer."], "on_the_method": {"known_error": "We have no test on magnets or on bands as narrow as its holes', whose masses depend strongly on the functional and the U, and whose real carriers often hop as small polarons."}}, "run_times": {"this_property": ["r²SCAN+U single point with band energies, 6 runs (44 atoms, 72 k-points, spin-polarised): from 72 s (bands at 1 k-point) to 11 min (bands at 320 k-points) on 16 vCPUs (AMD EPYC), summing to 31 min.", "BoltzTraP2, band interpolation and Boltzmann transport (44 atoms, 12 bands, 465 irreducible k-points): 4 s on 4 vCPUs (Intel Xeon).", "Together these used 8.3 vCPU-hours."]}}